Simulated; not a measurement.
{"material": "amorphous Ge₂₈Se₄₉S₂₃", "nominal_atomic_percent": {"Ge": 28.0, "S": 23.0, "Se": 49.0}, "how_its_cells_were_made": "A learned potential (a NEP) cooled 6 melts of about 100 atoms (starting temperature 1200 K) at 0.7 K/ps, under 0.3 GPa, and another, PET-MAD, annealed them. VASP, in r²SCAN+rVV10 without spin, then relaxed each glass's atoms and volume at 0 K. The melts were cooled under a load, which was chosen to bring six trial glasses near their measured densities. So fast a quench leaves more disorder than a real glass has, and the composition may really crystallise or unmix.", "cell": "Number 4 of 6. One cell's values scatter about the glass's.", "atoms_in_the_cell": {"Ge": 28, "S": 23, "Se": 49}, "structure": {"method": "A learned potential's quench, last relaxed in r²SCAN+rVV10 by our DFT code.", "cubic_cell_side_angstrom": 14.435, "positions_angstrom": {"Ge": [[10.28, 3.82, 12.43], [0.64, 10.66, 4.43], [9.26, 0.12, 3.21], [1.67, 0.43, 1.87], [10.21, 11.75, 12.24], [6.55, 8.53, 4.96], [5.95, 4.84, 9.22], [10.41, 9.59, 10.13], [9.24, 6.08, 5.08], [13.89, 4.72, 9.99], [1.65, 12.74, 7.6], [1.1, 0.88, 5.29], [1.41, 3.82, 3.09], [7.86, 10.63, 7.7], [3.02, 9.67, 13.09], [10.91, 2.45, 1.2], [12.22, 4.33, 3.97], [2.48, 4.87, 8.73], [12.39, 9.25, 2.54], [4.31, 7.01, 11.17], [10.44, 11.95, 1.08], [7.98, 2.06, 10.42], [13.74, 2.57, 13.53], [11.81, 6.94, 11.95], [7.25, 13.9, 9.15], [2.38, 11.75, 10.39], [3.5, 9.17, 3.59], [8.09, 13.61, 5.76]], "S": [[0.32, 14.22, 3.53], [1.94, 10.21, 0.54], [1.17, 2.55, 1.27], [2.73, 14.16, 6.3], [9.3, 11.98, 6.67], [7.41, 4.9, 4.89], [13.99, 6.22, 8.31], [8.75, 13.35, 12.78], [6.12, 0.81, 10.54], [8.31, 2.77, 12.5], [10.09, 5.67, 11.21], [2.23, 2.74, 4.9], [12.21, 8.3, 10.21], [14.21, 5.28, 3.46], [12.21, 2.32, 3.04], [1.37, 3.6, 10.23], [3.66, 7.54, 13.25], [1.49, 10.03, 11.48], [5.57, 3.05, 1.04], [11.82, 11.87, 13.78], [6.02, 10.01, 6.59], [2.74, 11.26, 4.12], [9.59, 0.78, 5.34]], "Se": [[10.73, 4.57, 0.18], [3.95, 0.08, 2.43], [13.07, 7.58, 0.97], [14.1, 11.66, 6.55], [9.42, 0.38, 9.56], [3.1, 11.01, 8.22], [7.38, 13.15, 3.54], [8.01, 3.77, 8.8], [11.24, 8.15, 13.92], [0.83, 13.6, 0.04], [6.17, 8.26, 10.39], [4.82, 1.06, 0.48], [5.22, 4.84, 11.48], [10.75, 5.92, 6.91], [4.99, 10.9, 12.61], [6.04, 7.06, 8.35], [6.29, 14.37, 7.04], [8.69, 1.84, 1.73], [0.87, 13.48, 9.7], [5.59, 6.37, 5.29], [11.15, 11.85, 10.08], [3.93, 12.83, 11.81], [0.9, 0.79, 12.78], [10.13, 9.83, 2.08], [9.13, 9.61, 12.15], [9.29, 8.8, 8.24], [3.27, 5.28, 2.72], [13.81, 5.75, 12.14], [8.87, 8.41, 4.86], [11.26, 13.4, 2.75], [13.74, 1.04, 6.86], [6.97, 11.62, 9.68], [11.88, 2.18, 11.53], [12.36, 8.73, 4.86], [2.15, 8.38, 1.75], [11.69, 3.87, 6.26], [8.21, 12.35, 0.25], [12.0, 0.94, 14.23], [4.33, 3.69, 7.91], [13.81, 11.17, 2.51], [5.75, 9.48, 2.93], [3.24, 7.86, 5.47], [12.62, 13.57, 6.14], [10.59, 5.78, 3.13], [2.54, 7.09, 9.59], [0.27, 8.44, 5.18], [4.06, 4.6, 0.62], [0.86, 5.01, 6.98], [12.16, 3.23, 9.38]]}}, "density": {"method": "The volume that VASP's r²SCAN+rVV10 gave after the learned potential's quench.", "known_error": "It was about 4% under the measured density in 32 chalcogenide glasses and films.", "g_per_cm3": 3.67}, "thermal_conductivity": {"method": "Calculated by the harmonic theory of Allen and Feldman, in r²SCAN+rVV10 without spin, by our plane-wave PAW DFT code. That relaxed the cell's atoms again at its volume, to 0.003 eV/Å, and found its force constants by perturbation theory, at 300 eV and Γ. They were interpolated to 4×4×4 wavevectors, with the long-ranged forces of the Born charges. A mode's diffusivity sums its couplings to the others by the heat flux, and we gave that sum's delta function a Gaussian's standard deviation of 0.48 meV, which is four spacings of the lower half of the modes. The modes have Bose–Einstein statistics, and the structure is frozen at every temperature. Anharmonicity, the long free paths of sound waves, any electrons' heat and a film's interfaces are left out.", "known_error": "It usually reads low, and it failed its check on changes. For about 35 chalcogenide glasses and films at room temperature, it gave a median of about 0.75 of the measured value, and 0.6 to 1.15 for eight in ten. Most bulk selenides read about 0.7, as did Ge₂Sb₂Te₅, the best-measured film, while one laboratory's films and two Te-rich glasses mostly read high. It followed the changes among bulk Ge–Ga–Se glasses, but among like tellurides it did worse than assuming none. Other temperatures are unchecked, and many such glasses soften or crystallise below 600 K.", "cautions": ["Some of these results are doubtful; see the notes after them."], "at_300_k_w_per_m_k": 0.147, "along_x_y_and_z_at_300_k_w_per_m_k": [0.14, 0.131, 0.169], "by_temperature_w_per_m_k": {"100 K": 0.13, "150 K": 0.139, "200 K": 0.143, "250 K": 0.146, "300 K": 0.147, "400 K": 0.148, "500 K": 0.149, "600 K": 0.15}, "notes_on_the_results": {"cautions": ["In this cell, some interpolated modes away from Γ are imaginary, and are left out."]}}, "dielectric_response": {"method": "Perturbation theory in r²SCAN+rVV10 by our DFT code, on one shifted k-point, with the ions' part from the harmonic modes at Γ. One soft mode can dominate that part in a cell.", "known_error": "These weren't checked against measurements, and defect levels in a quenched cell's gap can inflate them. In 99 chalcogenide cells the electronic constant was a median 6% above that of a method in VASP, and the static one 9%.", "electronic_dielectric_constant": 5.63, "static_dielectric_constant": 18.5, "mean_born_charges_e": {"Ge": 2.41, "S": -1.36, "Se": -0.74}}, "run_times": ["r²SCAN+rVV10 relaxation, perturbation theory with a field and Allen–Feldman sums in our DFT code (100 atoms): 897 s on 16 vCPUs (AMD EPYC)."]}